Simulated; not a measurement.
{"formula": "Rb2MnSc2Se6", "space_group": "C2/m", "property": "relaxed structure and formation energy", "method": {"name": "r²SCAN+rVV10", "program": "dft"}, "notes": ["A learned potential took the relaxation's first steps, and DFT finished it. No distortion of lower symmetry was looked for, except any that an order of spins or orbitals brings, so the crystal may be unstable against one.", "The hull is built from a list of measured and predicted phases of these elements, in the same method. Most of those were relaxed by a learned potential and then loosely by DFT, which in a few left the potential's cell as it was.", "In our tests the cohesive energies of 22 transition metals missed by 0.4 eV per atom on average, and a compound carries its elements' errors in proportion.", "A label such as Se1 counts that element's sites, in the structure's order.", "Our list of phases has no other structure of this formula, so none was compared.", "Without a U, the gap in r²SCAN+rVV10 of a compound with moments on an open d shell can be several times too narrow.", "r²SCAN+rVV10 can choose the wrong magnetic order, or give one to a crystal that really has none."], "caution": "Some of these results are doubtful; see the notes after them.", "values": {"formation_energy_eV_per_atom": -1.506, "energy_above_hull_meV_per_atom": 39, "cohesive_energy_eV_per_atom": 4.21, "band_gap_eV": 0.41, "gap_is_direct": false, "least_direct_gap_eV": 0.57, "density_g_per_cm3": 4.31, "volume_Å3_per_atom": 27.66, "magnetic_order": "ferromagnetic", "kind_of_order_is_decided_in_this_method": false, "net_moment_μB_per_formula_unit": 3.0, "dimensions_of_bonding": 3, "is_polar": false, "nearest_neighbours_Å": {"Mn–Se": 2.53, "Sc–Se": 2.7, "Rb–Se": 3.36}, "neighbours": {"Rb": "6 Se (2 at 3.36, 2 at 3.39 and 2 at 3.40 Å)", "Mn": "6 Se (4 at 2.53 and 2 at 2.55 Å) [MnSe₆ octahedron]", "Sc": "6 Se (4 at 2.70 and 2 at 2.71 Å) [ScSe₆ octahedron, angles 83 to 94°]", "Se1": "1 Mn at 2.55 Å, 2 Sc at 2.70 Å and 2 Rb at 3.36 Å", "Se2": "1 Mn at 2.53 Å, 2 Sc at 2.70 and 2.71 Å and 2 Rb at 3.39 and 3.40 Å"}, "shortest_distances_of_other_pairs_Å": {"Rb–Rb": 3.76, "Mn–Sc": 3.8, "Sc–Sc": 3.81}, "lowest_mixture_of_other_formulas": [{"formula": "RbScSe2", "space_group": "R-3m", "share_of_atoms": 0.727, "formation_energy_eV_per_atom": -1.867, "structure_is_by_analogy": true}, {"formula": "MnSe2", "space_group": "P-3m1", "share_of_atoms": 0.273, "formation_energy_eV_per_atom": -0.685, "structure_is_by_analogy": true}], "energy_above_that_mixture_meV_per_atom": 39}, "structure": {"cell": {"a": 6.633, "b": 11.433, "c": 8.362, "beta": 106.36}, "sites": [["Rb", "4g", 0, 0.1726, 0], ["Mn", "2c", 0, 0, 0.5], ["Sc", "4h", 0, 0.3321, 0.5], ["Se", "4i", 0.2513, 0, 0.3194], ["Se", "8j", 0.2233, 0.1554, 0.6824]], "relaxed_in": "r²SCAN+rVV10", "before_relaxation": {"source": "a calculated one from the Alexandria database", "space_group": "C2/m", "cell": {"a": 6.69, "b": 11.526, "c": 8.49, "beta": 106.15}, "sites": [["Rb", "4g", 0, 0.1713, 0], ["Mn", "2c", 0, 0, 0.5], ["Sc", "4h", 0, 0.3319, 0.5], ["Se", "4i", 0.2503, 0, 0.3222], ["Se", "8j", 0.2218, 0.1553, 0.6802]]}}, "notes_on_the_results": {"notes": ["Through its 6 Se, Mn shares edges with 6 Sc. Through its 6 Se, Sc shares edges with 3 Mn and 3 Sc. That count leaves out Rb.", "The formation energy is relative to bcc Rb, antiferromagnetic δ-Mn (lower in r²SCAN+rVV10 than its usual form), hcp Sc (ferromagnetic in r²SCAN+rVV10, unlike the real metal; the moments lower that metal by about 40 meV per Sc atom) and trigonal Se.", "The MnSe₂ in the mixture lies 50 meV per atom below a measured form, which is in space group Pa-3 (COD 1010097).", "The magnetic order is undecided, since the lowest states are too close to rank with confidence.", "The band gap is indirect, from Γ to a point near k = (0.21, 0.59, 0.16). Both edges of the gap belong to the majority spin. The least direct gap within one spin lies at the zone-boundary point k = (0, 0, 0.5). Here k is in the reciprocal axes of the conventional cell."], "on_the_method": {"known_error": "On compounds with a large volume per atom in our tests, it missed measured formation enthalpies by 0.06 eV per atom and volumes by 1.7% on average. Its competing phases and elements may have used any of our builds. Put on one zero, their energies agreed within 0.13 meV per atom in nine of ten, but about one magnetic run in fifty ended in another state."}}, "run_times": {"relaxation_and_ground_state": ["The learned potential PET-OMat, first guess at the structure, which DFT may not use (11 atoms): 8 s on 4 vCPUs (Intel Xeon).", "r²SCAN+rVV10 single point (11 atoms, 30 k-points, spin-polarised): 19 s on 4 vCPUs (Intel Xeon).", "r²SCAN+rVV10 single point, 15 runs (spin-polarised): from 5 s (11 atoms, 84 k-points, light settings) to 53 s (44 atoms, 24 k-points, light settings) on 16 vCPUs, summing to 5.2 min.", "r²SCAN+rVV10 relaxation (11 atoms, 63 k-points, spin-polarised, 4 steps): 22 s on 16 vCPUs (Intel Xeon).", "r²SCAN+rVV10 single point with band energies, 3 runs (11 atoms, 144 k-points, spin-polarised): from 8 s (bands at 15 k-points) to 23 s (bands at 136 k-points) on 16 vCPUs, summing to 50 s.", "Together these used 1.7 vCPU-hours."]}}